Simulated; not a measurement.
{"formula": "La3Zn4Ga2", "space_group": "C2/m", "property": "electric field gradients and quadrupole couplings", "method": {"name": "r²SCAN", "program": "dft", "known_error": "In our tests on 74 crystals, none a known magnet or with a U, 83 quadrupole couplings lay typically 10% from the measured ones, but small ones can be far off, and in four salts with nearly degenerate d orbitals Fe's Mössbauer splittings were mostly 1.6 to 3 times too large."}, "notes": ["The gradients are for atoms at rest. Vzz is the tensor's principal value of largest size. A coupling is the size of eQVzz/h, for the isotope's tabulated quadrupole moment Q (Stone, IAEA, INDC(NDS)-0833, 2021). A site's number counts its element's sites in the structure's order.", "The gradients are those of the magnetic state, whose order, uneven filling of the orbitals or slight distortion can give a site a gradient or an asymmetry that the structure's symmetry forbids. Where it makes a site's atoms differ, the largest is given. An NQR line leaves out the hyperfine field of that order, which would split it."], "caution": "Some of these results are doubtful; see the notes after them.", "values": {"sites": {"La1": {"Vzz_1e21_V_per_m2": 5.1, "asymmetry": 0.25, "isotope": "139La", "quadrupole_coupling_size_MHz": 25.4, "highest_NQR_line_MHz": 5.41}, "La2": {"Vzz_1e21_V_per_m2": 3.48, "asymmetry": 0.33, "isotope": "139La", "quadrupole_coupling_size_MHz": 17.3, "highest_NQR_line_MHz": 3.67}, "Zn1": {"Vzz_1e21_V_per_m2": 8.34, "asymmetry": 0.13, "isotope": "67Zn", "quadrupole_coupling_size_MHz": 24.6, "highest_NQR_line_MHz": 7.36}, "Zn2": {"Vzz_1e21_V_per_m2": 8.57, "asymmetry": 0.08, "isotope": "67Zn", "quadrupole_coupling_size_MHz": 25.3, "highest_NQR_line_MHz": 7.58}, "Ga": {"Vzz_1e21_V_per_m2": 3.76, "asymmetry": 0.1, "Vzz_axis": "at 89° to its shortest bond (to Zn)", "isotope": "69Ga", "quadrupole_coupling_size_MHz": 15.5, "highest_NQR_line_MHz": 7.78}}}, "structure": {"cell": {"a": 11.102, "b": 4.519, "c": 8.802, "beta": 108.32}, "sites": [["La", "2a", 0, 0, 0], ["La", "4i", 0.3314, 0, 0.3329], ["Zn", "4i", 0.0574, 0, 0.3925], ["Zn", "4i", 0.2841, 0, 0.9519], ["Ga", "4i", 0.3934, 0, 0.7261]], "relaxed_in": "r²SCAN", "starting_structure": "a calculated one from the Alexandria database"}, "ground_state": {"method": "r²SCAN", "program": "dft", "energy_above_hull_meV_per_atom": 28, "magnetic_order": "ferromagnetic"}, "notes_on_the_results": {"notes": ["By Löwdin's projections, Ga's p orbital along the axis of Vzz holds 0.95 electrons, and the two across it 1.01 each on average. These counts move charge from anions to cations, so they compare only between sites with like neighbours, and to about 0.03 electron. In our tests an imbalance of under 0.2 electron followed the gradient poorly.", "At La1, La2, Zn1 and Zn2, a coarser mesh of k-points may change the gradient by up to a quarter, or by 0.04 × 10²¹ V/m² where it is small.", "The remaining notes are on the crystal's structure and ground state.", "DFT often gives a metal weak moments that the real one lacks, so this one's may not be real."]}, "run_times": {"this_property": ["r²SCAN single point with electric field gradients, 2 runs (9 atoms, spin-polarised): 92 s (972 k-points) and 2.9 min (1,920 k-points) on 16 vCPUs (AMD EPYC).", "r²SCAN single point (9 atoms, 480 k-points, spin-polarised): 60 s on 16 vCPUs (AMD EPYC).", "Together these used 86 vCPU-minutes."]}}